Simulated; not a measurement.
{"formula": "K3GeO3(NH2)", "space_group": "P-1", "property": "Bader charges", "method": {"name": "r²SCAN, with Bader's analysis of the density", "program": "our DFT code", "known_error": "In our tests on over 100 crystals, our DFT code's and VASP's mean charges of an element differed by 0.01 e in the median, and by about 0.3 e at most, in perchlorates, where our DFT code's match a calculation with all the electrons."}, "notes": ["A Bader charge is not an oxidation state: in a salt it's usually smaller, and in an alloy it also counts how the atoms share the space.", "Our own script averages the atoms' charges, and gives any maximum of the density on a bond between two like atoms of a non-metal or metalloid to those atoms.", "The remaining notes are on the crystal's structure and ground state.", "The gap in r²SCAN is typically 20 to 30% too narrow, by our tests."], "values": {"mean_charges_e": {"K": 0.84, "Ge": 2.29, "O": -1.39, "N": -1.4, "H": 0.38}, "mean_basin_volumes_Å3": {"K": 19.7, "Ge": 8.5, "O": 18.0, "N": 18.8, "H": 3.4}}, "structure": {"cell": {"a": 6.36, "b": 6.663, "c": 7.18, "alpha": 96.88, "beta": 102.04, "gamma": 91.74}, "sites": [["K", "2i", 0.1522, 0.1969, 0.4831], ["K", "2i", 0.2176, 0.5216, 0.8702], ["K", "2i", 0.2638, 0.0889, 0.0285], ["Ge", "2i", 0.2904, 0.7039, 0.3076], ["O", "2i", 0.0676, 0.8477, 0.2386], ["O", "2i", 0.2237, 0.4442, 0.2418], ["O", "2i", 0.4951, 0.2192, 0.7925], ["N", "2i", 0.356, 0.7486, 0.5821], ["H", "2i", 0.4019, 0.8976, 0.6318], ["H", "2i", 0.4866, 0.6686, 0.6344]], "relaxed_in": "r²SCAN", "starting_structure": "a calculated one from the Materials Project"}, "ground_state": {"method": "r²SCAN", "program": "our DFT code", "energy_above_hull_meV_per_atom": 0, "magnetic_order": "none"}, "run_times": {"this_property": ["Our DFT code, r²SCAN single point with Bader charges (20 atoms, 144 k-points): 14 s on 16 vCPUs (AMD EPYC)."]}}